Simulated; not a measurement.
{"formula": "NaLuCu2P2", "space_group": "P-3m1", "property": "optical response and colour of a metal", "method": {"name": "r²SCAN", "program": "dft", "known_error": "In our tests on 21 metals, its reflectance near 633 nm missed the measured one by 4 percentage points in the median, but by 19 to 28 in copper, TiN and AuAl₂, and in an earlier test by 38 in VN."}, "notes": ["The spectrum is that of independent particles, without local fields or spin–orbit coupling. The free electrons' damping isn't calculated, but taken as 0.1 eV. The transitions between bands are smeared by 0.1 eV, and their lifetimes, which would smooth peaks and dips, are left out.", "A reflectance is a flat surface's at normal incidence, and the colour is that of its mirror reflection in daylight. They and ε are means over polarisations. The film is free-standing and has that mean ε, and the sunlight is AM1.5G. The sphere is far smaller than the wavelength, and a value for a range is a mean over photon energy. The dip is the lowest clear local minimum from 390 to 750 nm, and its place is only rough.", "r²SCAN puts the filled d bands of Cu too high, so any transitions from them begin too low, in a true metal by some tenths of an eV.", "The lowest plasmon is taken as the first energy at which ε₁ rises through zero with an ε₂ under 2, or under 5 if that zero is sharp. The strongest peak of energy loss can lie far higher."], "values": {"unscreened_plasma_energy_of_free_electrons_eV": 2.36, "least_unscreened_plasma_energy_over_polarisations_eV": 1.46, "polarisation_of_plasmon_and_onset": "across c", "lowest_plasmon_eV": 0.76, "interband_onset_eV": null, "width_of_clear_window_above_plasmon_eV": 0.61, "reflectance_percent": {"450 nm": 36, "550 nm": 47, "633 nm": 44, "650 nm": 43}, "permittivity_at_633_nm": {"ε1": 18, "ε2": 13}, "dip_in_reflectance": {"wavelength_nm": 410, "reflectance_percent": 30}, "interband_ε2": {"0.5 eV": 0.22, "0.75 eV": 0.31, "1 eV": 0.97, "1.25 eV": 0.41, "1.5 eV": 3.9, "2 eV": 14, "3 eV": 7.0, "5 eV": 6.4}, "colour_CIELAB": {"L*": 73, "a*": -5, "b*": 11, "C*": 12}, "sunlight_absorbed_by_an_opaque_piece_percent": 62, "daylight_through_a_10_nm_film_percent": 25, "width_of_hyperbolic_range_eV": 0.25, "absorption_of_a_small_sphere_in_water_um2_per_um3": {"400 to 700 nm": 13, "700 to 1350 nm": 1.3}, "mean_interband_ε2_from_800_to_2500_nm": 1.0}, "structure": {"cell": {"a": 3.938, "c": 7.796}, "sites": [["Na", "1a", 0, 0, 0], ["Lu", "1b", 0, 0, 0.5], ["Cu", "2d", "1/3", "2/3", 0.2635], ["P", "2d", "1/3", "2/3", 0.7238]], "relaxed_in": "r²SCAN", "starting_structure": "a calculated one, made by putting other elements into a structure from the Materials Project or the Crystallography Open Database and relaxing it with the learned potential PET-OMat"}, "ground_state": {"method": "r²SCAN", "program": "dft", "energy_above_hull_meV_per_atom": 0, "magnetic_order": "none"}, "notes_on_the_results": {"notes": ["The free electrons' plasma energy is 2.36 eV (2.7 across c and 1.5 along c). The plasmon is given for light polarised across c, where the crystal conducts best. With the transitions between bands, the lowest plasmon lies at 0.76 eV, where that polarisation's ε₁ rises through zero and ε₂, with the free electrons' part, is 1.7. By axis, the lowest plasmons are: 0.76 eV across c and none under 8 eV (a zero at 0.40 eV is too damped) along c.", "Up to 8 eV, the mean ε₂ of the transitions between bands has local peaks of 0.97 at 1.0 eV, 19 at 2.2 eV, 14 at 3.8 eV and 8.1 at 5.6 eV. For light polarised across c, the ε₂ of the transitions between bands is already over 1 at 0.3 eV, the lowest energy that is looked at, so no onset is given. But it falls under 1 higher up. Counting only energies below 5 eV, it stays there longest from 0.47 eV, and that stretch ends at 1.37 eV. It stays under 1 from the plasmon up to 1.37 eV, which is a clear window of 0.61 eV.", "At 633 nm, depending on the polarisation, it reflects 46% across c and 40% along c, a contrast of 6 points.", "Between 0.5 and 5 eV, a small sphere of it in water absorbs with its most prominent peak at 0.69 eV, where its cross-section for each volume is 21 μm² per μm³ and ε is −3.0 + 2.2i for the polarisation that absorbs most. By 5 eV that cross-section has risen further, to 59. The sphere's plasmon needs ε₁ near −3.5 and a small ε₂.", "From 0.45 eV to 0.70 eV the crystal is hyperbolic: ε₁ is negative for one polarisation and positive for another, and in both larger in size than ε₂. The loss matters least at 0.52 eV, where ε is −17 + 5.1i across c and 5.1 + 1.5i along c. Its lower end is set by the positive ε₁, and just beyond it ε is 2.0 + 2.4i along c. Its upper end is set by the negative ε₁, and just beyond it ε is −2.0 + 2.0i across c."]}, "run_times": {"this_property": ["r²SCAN single point with independent-particle optics (6 atoms, 726 k-points, 79 bands, k·p interpolation between the k-points): 68 s on 4 vCPUs (Intel Xeon)."]}}